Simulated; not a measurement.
{"reaction": "GeMe3(O2CH) → GeMe3 + O2CH", "what": "Loss of O2CH from (formato)trimethylgermane as a radical, in the gas", "ligands": {"Me": "methyl", "O2CH": "formato"}, "about": "Each species is calculated as one uncharged molecule in vacuum, in its lowest form found, whatever its form in a real solid, liquid or vapour. Molecules are chosen to fill series, and some have never been made.", "series": ["Loss of O2CH from MMe3(O2CH) as a radical, in the gas", "Loss of X from GeMe3X as a radical, in the gas"], "method": {"program": "The DFT code, in Gaussian basis sets, with all electrons and scalar relativity (X2C).", "structures": "Shapes, conformers and spins were searched with the learned potential OrbMol-v2. The lowest few of each spin were then relaxed in PBE0-D3(BJ), which also gave the harmonic vibrations. That used x2c-TZVPPall on C and H, and the energies' basis on other atoms.", "energies": "Single points on those structures, each with a search for lower electronic states, in x2c-TZVPPall (quadruple zeta from K on) with added diffuse functions, and with no counterpoise correction. Open shells are unrestricted, and so is a singlet where that lowers it. Each species has the spin that is lowest in ωB97M-V, which is the main method. ωB97M(2) is a double hybrid.", "CCSD(T)": "On restricted Hartree–Fock orbitals, in x2c-TZVPPall, plus MP2's change on going to x2c-QZVPPall with added diffuse functions. Hf to Hg instead have cc-pwCVTZ-PP and cc-pwCVQZ-PP, with core potentials. The valence is correlated, with any shells just under it, and the rest is frozen. It isn't extrapolated to a complete basis. Where CCSD(T)'s reference wasn't Hartree–Fock's lowest determinant, both runs of MP2 kept that reference, by maximum overlap. ", "thermal_terms": "An ideal gas at 1 bar, of rigid rotors with PBE0-D3(BJ)'s unscaled harmonic vibrations. The entropy of modes under about 100 cm⁻¹ is damped by Grimme's formula. Only one conformer counts, so entropies and free energies of floppy molecules are rough. All the methods share these terms, and the spin–orbit shift.", "charges_and_bond_orders": "Intrinsic charges and spin populations come from the DFT code's own form of intrinsic atomic orbitals, and bond orders are Wiberg–Mayer indices in similar orbitals.", "spin_orbit_coupling": "Only degenerate radicals' first-order lowering is counted, from their PBE0 orbitals, or for a free atom from the DFT code's built-in PBE atom."}, "check_against_measurements": "This reaction counts as unchecked, as the check had too few cases like it. On 36 measured main-group bond enthalpies (nearly all to H, halogens or alkyls, and none of them to Ga or In), ωB97M-V is off by a mean of 10 kJ/mol (3.1%), and passes the marks that were set beforehand.", "check_of_the_search": "Of 139 random reactions that were searched again, with 2.5 times the effort and other random starts, 0 of 263 species and 2 of 32 saddles came out over 4 kJ/mol lower. The largest fall in a barrier was 41 kJ/mol (13%). The reaction enthalpies moved by a mean of 0.1 kJ/mol (0.04%). That leaves out 1 whose repeat hadn't ended.", "doubts": ["Some of these results are doubtful; see the notes after them."], "products_less_reactants": {"enthalpy_at_298_K_kJ_per_mol": {"ωB97M-V": 445.8, "PBE0-D3(BJ)": 418.1, "r²SCAN-D4": 397.9, "ωB97M(2)": 449.0, "CCSD(T)": 451.0}, "agreement": "The 5 values agree on its sign. They span 53 kJ/mol, or 12% of ωB97M-V's.", "its_parts_kJ_per_mol": {"ωB97M-V electronic energy": 466.9, "spin–orbit shift": 0.0, "PBE0-D3(BJ) zero-point energy": -23.6, "heating to 298 K": 2.5}, "PBE0-D3(BJ)_entropy_at_298_K_J_per_mol_K": 175, "ωB97M-V_Gibbs_energy_at_1_bar_kJ_per_mol": {"298 K": 394, "500 K": 357, "700 K": 321}, "D3(BJ)_dispersion's_part_of_PBE0's_value_kJ_per_mol": 9.5}, "the_broken_bond_in_PBE0-D3(BJ)": {"ligand": "O2CH", "binds": "by 1 of its 2 possible donor atoms", "distances_Å": {"Ge–O": [1.858, 2.957]}, "sum_of_those_bonds'_orders": 0.66, "relaxed_force_constant_N_per_m": 250, "ligand's_intrinsic_charge_e": -0.52, "ligand's_Bader_charge_e": -0.72, "electronic_energy_to_part_the_unrelaxed_fragments_kJ_per_mol": 457, "their_relaxation_afterwards_kJ_per_mol": {"the rest": -6, "the ligand": -12}}, "ceilings_on_the_rate": {"method": "A rough ceiling, as no path was searched: the equilibrium constant, times the rate at which the two products would rejoin if every collision of hard spheres 5 Å across did so, and at most kT/h. A barrier to rejoining, a change of spin or the need to line up makes the real rate lower, perhaps by powers of ten. It's the forward rate alone, in the high-pressure limit, so a small molecule at a reactor's pressure can be far slower, and a surface far faster. The rates aren't checked against measurements, and an error of 10 kJ/mol changes one 8-fold at 300 °C. The methods share their entropies, whose error can be tenfold too, and isn't in the spread.", "200 °C": {"log10_of_the_rate_per_s": {"ωB97M-V": -30.1, "PBE0-D3(BJ)": -27.1, "r²SCAN-D4": -24.8, "ωB97M(2)": -30.5, "CCSD(T)": -30.7}, "spread_across_methods_in_powers_of_ten": 5.9, "in_ωB97M-V": {"set_by": "the products' parting", "ΔH_kJ_per_mol": 445, "log10_of_the_prefactor_of_exp(−ΔH/RT)_per_s": 19.0}}, "300 °C": {"log10_of_the_rate_per_s": {"ωB97M-V": -21.6, "PBE0-D3(BJ)": -19.0, "r²SCAN-D4": -17.2, "ωB97M(2)": -21.8, "CCSD(T)": -22.0}, "spread_across_methods_in_powers_of_ten": 4.8, "in_ωB97M-V": {"set_by": "the products' parting", "ΔH_kJ_per_mol": 445, "log10_of_the_prefactor_of_exp(−ΔH/RT)_per_s": 19.0}}, "400 °C": {"log10_of_the_rate_per_s": {"ωB97M-V": -15.5, "PBE0-D3(BJ)": -13.4, "r²SCAN-D4": -11.8, "ωB97M(2)": -15.8, "CCSD(T)": -15.9}, "spread_across_methods_in_powers_of_ten": 4.1, "in_ωB97M-V": {"set_by": "the products' parting", "ΔH_kJ_per_mol": 444, "log10_of_the_prefactor_of_exp(−ΔH/RT)_per_s": 18.9}}}, "species": [{"species": "GeMe3(O2CH)", "name": "(formato)trimethylgermane", "formula": "C4H10GeO2", "spin": "singlet", "starts_relaxed": {"by the learned potential": 32, "by DFT, until clearly higher": 2}, "in_PBE0-D3(BJ)": {"bonds_to_the_centre": [{"ligand": "Me", "count": 3, "distances_Å": {"Ge–C": 1.933}, "bond_order": 0.92, "relaxed_force_constant_N_per_m": 271, "ligand's_intrinsic_charge_e": -0.22}, {"ligand": "O2CH", "count": 1, "binds": "by 1 of its 2 possible donor atoms", "distances_Å": {"Ge–O": [1.858, 2.957]}, "sum_of_those_bonds'_orders": 0.66, "relaxed_force_constant_N_per_m": 250, "ligand's_intrinsic_charge_e": -0.52}], "angles_degrees": {"C–Ge–C": [113, 115], "C–Ge–O": [100, 107]}, "centre's_charge_e": {"intrinsic": 1.2, "Bader": 1.79}, "dipole_moment_D": 2.56, "highest_filled_level_eV": -7.89, "orbital_gap_eV": 7.56, "zero_point_energy_kJ_per_mol": 352.2, "entropy_at_298_K_J_per_mol_K": 426, "strongest_harmonic_infrared_bands_[cm⁻¹,km/mol]": [[854, 81], [1261, 120], [1277, 276], [1777, 331], [3016, 86]], "atoms_Å": "Ge 0.000 0.000 0.000; C 0.215 -1.107 1.570; H 0.006 -2.148 1.318; H 1.234 -1.022 1.943; H -0.481 -0.792 2.348; C 1.337 -0.267 -1.371; H 2.331 -0.191 -0.935; H 1.227 0.487 -2.151; H 1.212 -1.253 -1.821; C -1.807 -0.015 -0.693; H -2.515 0.246 0.094; H -1.905 0.705 -1.506; H -2.056 -1.007 -1.072; O 2.213 1.492 1.272; C 1.234 2.172 1.092; O 0.110 1.772 0.549; H 1.188 3.235 1.377"}}, {"species": "GeMe3", "name": "trimethylgermanium", "formula": "C3H9Ge", "spin": "doublet", "⟨S²⟩_in_ωB97M-V": 0.751, "starts_relaxed": {"by the learned potential": 16, "by DFT, until clearly higher": 1}, "in_PBE0-D3(BJ)": {"bonds_to_the_centre": [{"ligand": "Me", "count": 3, "distances_Å": {"Ge–C": 1.962}, "bond_order": 0.94, "relaxed_force_constant_N_per_m": 238, "ligand's_intrinsic_charge_e": -0.24}], "angles_degrees": {"C–Ge–C": [110]}, "centre's_charge_e": {"intrinsic": 0.71, "Bader": 1.12}, "centre's_intrinsic_spin_population": 0.85, "dipole_moment_D": 0.63, "highest_filled_level_eV": -5.24, "orbital_gap_eV": 3.33, "zero_point_energy_kJ_per_mol": 285.1, "entropy_at_298_K_J_per_mol_K": 354, "strongest_harmonic_infrared_bands_[cm⁻¹,km/mol]": [[592, 64], [840, 120], [3043, 33], [3132, 24], [3158, 20]], "atoms_Å": "Ge 0.000 0.000 0.000; C 1.305 0.403 -1.408; H 0.815 0.469 -2.379; H 1.784 1.363 -1.193; H 2.074 -0.368 -1.454; C -1.364 1.409 0.058; H -0.885 2.368 0.274; H -2.096 1.201 0.838; H -1.881 1.484 -0.898; C 0.912 -0.106 1.733; H 1.391 0.853 1.950; H 1.676 -0.882 1.718; H 0.201 -0.328 2.529"}}, {"species": "O2CH", "name": "the neutral radical of the formato ligand", "formula": "CHO2", "smiles": "[O]C=O", "spin": "doublet", "⟨S²⟩_in_ωB97M-V": 0.756}], "notes_on_the_results": {"doubts": ["CCSD(T) is unsure for O2CH, whose T1 diagnostic is 0.050.", "The DFT code warned of O2CH in CCSD(T) (other roots, reference not lowest), so that method's value is less sure."]}, "run_times": ["search over shapes, conformers and spins, with the learned potential OrbMol-v2, 3 runs (4 to 17 atoms): 10 to 211 s each on 4 vCPUs (AMD EPYC).", "PBE0-D3(BJ) relaxations and vibrations, in the DFT code (17 atoms): 214 s on 8 vCPUs (Intel Xeon).", "single points in four functionals, with PBE0's charges and bond orders, in the DFT code (17 atoms): 77 s on 8 vCPUs (AMD EPYC).", "PBE0-D3(BJ) relaxations and vibrations, in the DFT code, 2 runs (4 to 13 atoms): 54 to 67 s each on 4 vCPUs (AMD EPYC).", "single points in four functionals, with PBE0's charges and bond orders, in the DFT code, 2 runs (4 to 13 atoms): 21 to 63 s each on 4 vCPUs (AMD EPYC).", "CCSD(T) in a triple-zeta basis, and MP2 in a quadruple-zeta one, in the DFT code, 2 runs (13 to 17 atoms): 96 to 261 s each on 16 vCPUs (AMD EPYC).", "CCSD(T) in a triple-zeta basis, and MP2 in a quadruple-zeta one, in the DFT code, 2 runs (4 atoms): 28 to 47 s each on 4 vCPUs (AMD EPYC, Intel Xeon).", "PBE0-D3(BJ) single points of the two unrelaxed fragments, in the DFT code (13 atoms): 7 s on 4 vCPUs (AMD EPYC)."]}